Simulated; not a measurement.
{"formula": "Sc2CoNi", "space_group": "P4/mmm", "property": "phonon-limited electrical resistivity", "method": {"name": "An attempt at harmonic phonons and their coupling to each spin's electrons by linear response in PBEsol, without spin–orbit coupling, and then at the Boltzmann equation with the spins held as they came out, whose result our own script scales to the converged plasma energies", "program": "dft"}, "notes": ["Magnons and disorder of the spins are left out. They add to the resistivity and mix the two spins' currents, the more so the nearer the ordering temperature is, which isn't calculated here.", "These numbers are for spins that are held in order, which can itself make directions differ. If the real crystal orders only below 300 K, or not at all, then at 300 K its current isn't polarised, and any disordered moments may scatter more than the phonons do.", "It's in PBEsol since we don't run r²SCAN's linear response on magnets.", "The remaining notes are on the crystal's structure and ground state.", "r²SCAN can give a metal moments that are too large, or that the real one lacks, and can choose the wrong order."], "caution": "Some of these results are doubtful; see the notes after them.", "values": {"resistivity_300K_microohm_cm": null}, "structure": {"cell": {"a": 3.158, "c": 6.25}, "sites": [["Sc", "2g", 0, 0, 0.2473], ["Co", "1c", 0.5, 0.5, 0], ["Ni", "1d", 0.5, 0.5, 0.5]], "relaxed_in": "r²SCAN", "starting_structure": "a calculated one from the Alexandria database"}, "ground_state": {"method": "r²SCAN", "program": "dft", "energy_above_hull_meV_per_atom": 0, "magnetic_order": "ferromagnetic"}, "notes_on_the_results": {"notes": ["No value is given. PBEsol loses or turns 70% of its moments, so the response would be of another state than the ground state's. Either state may be the real one.", "The run's numbers follow all the same. They may be far off.", "The DFT code relaxed the crystal again in PBEsol, starting from the ground state's magnetic order, where its volume is 4.5% smaller and its cell's proportions change by 2%. The moments within its atoms' spheres are 73% below the ground state's, and its net moment is 0.27 μB per formula unit, against the ground state's 0.66. Linear response gave its harmonic phonons and their coupling to each spin's electrons, on a mesh that stands for a supercell 11 Å wide.", "With the spins held as they came out, the Boltzmann equation gives a perfect crystal 7.99 μΩ cm from phonons at 300 K, as the inverse of its mean conductivity. It is 8.77 in the plane of a and b, and 6.79 along c. The mean free path, weighted by the current, is 12.8 nm.", "Carriers, in PBEsol: those of the majority spin have a plasma energy of 4.18 eV and 0.32 states per eV per atom, with λ = 0.18 and λ_tr = 0.20. Those of the minority have a plasma energy of 3.18 eV and 0.32 states per eV per atom, with λ = 0.16 and λ_tr = 0.18. λ_tr counts each collision by how much it turns the current.", "By Ziman's formula, each spin's conductivity goes as its plasma energy squared over λ_tr. If only phonons scatter, and no collision flips a spin, the current's spin polarisation is then +21% in the mean over directions, and runs from +8% to +28% with the direction.", "By Drude's formula, the resistivity is scaled from the plasma energies on the Fermi surface's mesh to the converged ones. On half as many points along each axis of that mesh, it differs by up to 4%. For a spin that carries much of the current, the density of states on the mesh for the Fermi surface is 6% below the converged one, so λ is probably about as much too low. The phonons' own mesh wasn't refined. At q = (0, 0, 0.5), q = (0.5, 0, 0), q = (0.5, 0, 0.5) and q = (0.5, 0.5, 0) in the reciprocal axes of the cell that is given, where a distortion would double the primitive cell, the phonons are merely interpolated, so an instability there could be missed."], "on_the_method": {"known_error": "It leaves out magnons and disorder of the spins, and in our tests it gave 0.24 to 0.79 times the measured resistivities of seven magnets that are ordered at 300 K, and Fe's current a polarisation of 21%, against 77% measured in a film (arXiv:2412.20531). Those runs had passed the checks that this one failed."}}, "run_times": {"this_property": ["PBEsol single point (4 atoms, 150 k-points, spin-polarised): 9 s on 4 vCPUs (Intel Xeon).", "PBEsol relaxation (4 atoms, 576 k-points, spin-polarised, 7 steps): 21 s on 4 vCPUs (Intel Xeon).", "PBEsol relaxation (4 atoms, 3,388 k-points, spin-polarised, 5 steps): 18 s on 16 vCPUs (Intel Xeon).", "PBEsol DFPT electron–phonon coupling with its ground state and Boltzmann resistivity (4 atoms, 486 k-points, 18-point q-mesh, 9,216-point fine k- and q-mesh, spin-polarised): 5.3 min on 16 vCPUs (AMD EPYC).", "Together these used 92 vCPU-minutes."]}}